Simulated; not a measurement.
{"formula": "Zr3Ti3SiAs2", "space_group": "P-62m", "property": "surface energy and work function", "of": {"face": "(1 1 -2 0)", "terminations": ["Ti, with 2 Zr at 0.27 Å beneath it as cut", "2 Ti, with SiAs2 at 0.84 Å beneath it as cut"]}, "method": {"name": "r²SCAN on a slab", "program": "dft", "known_error": "In our r²SCAN tests, work functions were 0.2 eV too low on average and up to 0.7 (37 faces of 16 crystals), and five elements' mean surface energies within 21% of measurement; compounds' are untested."}, "notes": ["The surface stress is rough: in our test on one face of a metal, it went from 0.8 to 1.9 N/m with the mesh and the thickness.", "The slab's two sides differ, so its energy and stress are their means, and any pair of numbers is in the order of the terminations.", "The slab is bare and stoichiometric. A learned potential (PET-OMat) chose its cut and starting positions, from which r²SCAN relaxed it, with its middle held. A reconstruction may have been missed, and no other thickness was tried."], "structure": {"cell": {"a": 6.959, "c": 3.779}, "sites": [["Zr", "3f", 0.4066, 0, 0], ["Ti", "3g", 0.7584, 0, 0.5], ["Si", "1a", 0, 0, 0], ["As", "2d", "1/3", "2/3", 0.5]], "relaxed_in": "r²SCAN", "starting_structure": "a guess, made by putting other elements into another crystal's structure, and relaxing or resizing it with learned potentials", "slab": {"atoms": 27, "thickness_A": 10.4, "surface_cell": {"a": 3.78, "b": 12.05, "gamma": 90.0}}}, "values": {"mean_surface_energy_J_per_m2": 2.01, "work_function_eV": [3.88, 3.09], "mean_tensile_surface_stress_averaged_over_directions_N_per_m": 1.3, "outer_atoms_move_out_from_slab_middle_A": [{"Ti": -0.03}, {"Ti": -0.13}]}, "ground_state": {"method": "r²SCAN", "program": "dft", "energy_above_hull_meV_per_atom": 0, "magnetic_order": "none"}, "notes_on_the_results": {"notes": ["The cut breaks 22.0 Zr–Ti (3.09 to 3.11 Å), 8.8 Ti–As (2.70 Å), 8.8 Zr–As (2.83 Å), 8.8 Zr–Zr (3.66 Å) and 2.2 Zr–Si (2.83 Å) bonds per nm², for the two new faces together."]}, "run_times": {"this_property": ["The learned potential PET-OMat, first guess at the structure, which DFT may not use (9 atoms): 8 s on 4 vCPUs (AMD EPYC).", "The learned potential PET-OMat, screening and relaxations of candidate slabs, 3 runs (at most 112 atoms): from 25 s (1 face) to 2.5 min (10 faces) on 16 vCPUs, summing to 4.3 min.", "r²SCAN relaxation in a fixed cell, 3 runs (27 atoms, cell with vacuum, 5 steps): from 18 s (36 k-points) to 63 s (60 k-points) on 16 vCPUs, summing to 2.3 min.", "r²SCAN single point, 3 runs (27 atoms, cell with vacuum): from 28 s (75 k-points) to 39 s (120 k-points) on 16 vCPUs, summing to 99 s.", "r²SCAN single point, 3 runs (9 atoms): from 39 s (1,152 k-points) to 2.9 min (1,425 k-points) on 4 vCPUs (Intel Xeon), summing to 6.2 min.", "Together these used 2.6 vCPU-hours.", "These runs were for 3 cuts of its faces together."]}}